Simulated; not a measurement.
{"pair": "Kr–Rb", "atomic_numbers": [36, 37], "series": ["Short-range repulsion between Kr and another atom", "Short-range repulsion between Rb and another atom"], "about": "The energy of two neutral atoms as they're pushed together, over that of the separate atoms in the same method. It sets how an ion scatters and slows in plasma etching, sputtering and implantation. Each value is that of the lowest electronic state found with the nuclei at rest. A real collision can be too fast to stay in that state, and can eject electrons, and in a solid the neighbours change the last few eV.", "method": "All-electron calculations in PySCF, spin-unrestricted, with scalar relativity (spin-free X2C), Gaussian nuclei, density fitting and no spin–orbit coupling. The basis is Dyall's uncontracted all-electron triple-zeta one, to which we added even-tempered diffuse functions, and d and f functions in its gaps. It has no counterpoise correction. Of the functionals, r²SCAN is the main one, and only ωB97M-V has a term for dispersion.", "search": "At each distance r²SCAN searched the spins and the numbers of filled σ, π, δ and φ orbitals, in the like double-zeta basis, with real orbitals and the symmetry C2v. It moved one electron at a time, tried the neighbouring distances' configurations and orbitals, and tried opposite spins on the two atoms. The other methods ranked up to twelve of its configurations within 2 eV of its lowest, in that basis. Its own lowest few and each of theirs were then run in the triple-zeta basis, where each method gives its lowest. They all start from r²SCAN's orbitals, so they can miss a state that it puts higher or lacks, as where Hartree–Fock would part the two spins further, or slide into another of the same symmetry. No solution's stability was tested, so one may be a saddle point, and too high. For each free atom, up to eight within 2 eV were run in every method. A d-block atom was also run from every high-spin filling of its s and d orbitals, and of their hybrids. Under about 100 eV, Hartree–Fock then made a like search of its own for the pair, and gives the lower of its two results. MP2 and CCSD(T) weren't run on that search's states.", "correlated_methods": "CCSD(T) is unrestricted MP2 in the triple-zeta basis, plus the difference between CCSD(T) and MP2 in the double-zeta one, without its highest empty orbitals. For the pair it's the lowest over the configurations that are lowest in r²SCAN, ωB97M-V or MP2. A run with an amplitude over 0.6 has broken down, and isn't counted, for the pair or for an atom. CCSD(T) also needs the same Hartree–Fock determinant in both bases. So under 100 eV it isn't given where a jump in the difference between their MP2 correlation energies suggests otherwise, as at about 0.2% of points. MP2 and CCSD(T) correlate the outer 17 of the 73 electrons, and are given only at distances where a gap still lies between those and the rest. In MP2 tests of four heavy pairs that freeze shallow shells, that raised the repulsion by up to 4% at 20 to 110 eV, and by up to 16% at a few eV.", "formulas": "ZBL, Kr–C and Molière aren't calculations of this pair. They're the general screened Coulomb formulas that simulators of sputtering and implantation use, with the last two on Firsov's screening length, as in SDTrimSP's manual (Mutzke et al., report IPP 2019-02).", "numerical_checks": "A sample of 89 pairs was searched again, about twice as widely. Atoms with open d shells are the hardest to search, and there is one such atom in 39 of those pairs, and two in 14. Of the sample's 1845 distances, the second search was over 0.05 eV lower at 5 (at worst by 0.08 eV, for Mg–La at 2.2 Å, or 4% of its energy of 2.11 eV), and the first at 4 (at worst by 0.12 eV, for Br–Zr at 2 Å, or 7.1% of its energy of -1.67 eV). At 24 test geometries of 12 pairs, a much finer grid, exact integrals on the same density, and dropping fewer nearly dependent functions each moved r²SCAN's repulsion by at most 0.004 eV, and at most 0.7%.", "lab_check": "This sort of pair hasn't been checked against measurements, which we have only for pairs of noble gases. Pairs of noble gases missed our check against 26 curves of 14 pairs, which were fitted to the scattering of fast beams between 1954 and 1974, and mostly come from one review (Leonas, Sov. Phys. Usp. 15, 266 (1973)). At the middles of those curves, from 0.4 to 78 eV, r²SCAN's closest approach is off by a mean 5.4% (the mark was 5%, the signed mean is +3.7% and the worst 13%), CCSD(T)'s by 5.4% and the ZBL formula's by 9.7%. In its changes between pairs, of a mean 0.61 Å, r²SCAN is off by 21% (the mark was a third), with the right sign in 219 of the 222 over 0.1 Å.", "free_atoms_in_r²SCAN": {"Kr": {"spin": 0, "highest_filled_level_eV": -9.65}, "Rb": {"spin": 1, "highest_filled_level_eV": -2.49}}, "energies_eV": [{"distance_Å": 0.3, "r²SCAN": 8500.1, "LDA": 8479.0, "PBE0": 8494.6, "ωB97M-V": 8500.3, "Hartree–Fock": 8508.6, "MP2": 8503.3, "CCSD(T)": 8504.5, "ZBL": 8565.4, "Kr–C": 8353.8, "Molière": 8752.8}, {"distance_Å": 0.35, "r²SCAN": 5751.6, "LDA": 5732.7, "PBE0": 5748.7, "ωB97M-V": 5753.4, "Hartree–Fock": 5768.6, "MP2": 5760.0, "CCSD(T)": 5761.6, "ZBL": 5766.6, "Kr–C": 5636.3, "Molière": 6161.7}, {"distance_Å": 0.4, "r²SCAN": 3983.5, "LDA": 3968.5, "PBE0": 3980.4, "ωB97M-V": 3984.9, "Hartree–Fock": 3994.0, "MP2": 3988.3, "CCSD(T)": 3989.5, "ZBL": 4016.5, "Kr–C": 3924.2, "Molière": 4476.2}, {"distance_Å": 0.45, "r²SCAN": 2868.7, "LDA": 2856.3, "PBE0": 2866.3, "ωB97M-V": 2870.2, "Hartree–Fock": 2877.9, "MP2": 2872.2, "CCSD(T)": 2873.4, "ZBL": 2874.8, "Kr–C": 2802.2, "Molière": 3325.9}, {"distance_Å": 0.5, "r²SCAN": 2144.4, "LDA": 2133.7, "PBE0": 2143.1, "ωB97M-V": 2146.3, "Hartree–Fock": 2154.2, "MP2": 2148.4, "CCSD(T)": 2149.6, "ZBL": 2103.9, "Kr–C": 2043.5, "Molière": 2512.5}, {"distance_Å": 0.6, "r²SCAN": 1164.8, "LDA": 1157.6, "PBE0": 1163.9, "ωB97M-V": 1166.1, "Hartree–Fock": 1171.1, "MP2": 1166.8, "CCSD(T)": 1167.6, "ZBL": 1187.1, "Kr–C": 1143.2, "Molière": 1485.1}, {"distance_Å": 0.7, "r²SCAN": 675.3, "LDA": 669.9, "PBE0": 675.0, "ωB97M-V": 676.6, "Hartree–Fock": 680.9, "MP2": 677.0, "CCSD(T)": 677.8, "ZBL": 705.8, "Kr–C": 673.9, "Molière": 906.5}, {"distance_Å": 0.8, "r²SCAN": 424.0, "LDA": 419.5, "PBE0": 423.8, "ωB97M-V": 425.2, "Hartree–Fock": 429.5, "MP2": 425.9, "CCSD(T)": 426.6, "ZBL": 436.3, "Kr–C": 413.0, "Molière": 565.7}, {"distance_Å": 0.9, "r²SCAN": 281.5, "LDA": 277.6, "PBE0": 281.4, "ωB97M-V": 282.6, "Hartree–Fock": 287.0, "MP2": 283.6, "CCSD(T)": 284.3, "ZBL": 278.0, "Kr–C": 260.6, "Molière": 358.8}, {"distance_Å": 1.0, "r²SCAN": 192.3, "LDA": 188.9, "PBE0": 192.3, "ωB97M-V": 193.7, "Hartree–Fock": 197.3, "MP2": 194.5, "CCSD(T)": 195.1, "ZBL": 181.6, "Kr–C": 168.1, "Molière": 230.5}, {"distance_Å": 1.1, "r²SCAN": 133.5, "LDA": 130.5, "PBE0": 133.4, "ωB97M-V": 134.7, "Hartree–Fock": 138.1, "MP2": 135.4, "CCSD(T)": 136.0, "ZBL": 121.2, "Kr–C": 110.3, "Molière": 149.5}, {"distance_Å": 1.2, "r²SCAN": 94.49, "LDA": 91.94, "PBE0": 94.44, "ωB97M-V": 95.59, "Hartree–Fock": 98.7, "MP2": 96.17, "CCSD(T)": 96.53, "ZBL": 82.44, "Kr–C": 73.25, "Molière": 97.85}, {"distance_Å": 1.3, "r²SCAN": 68.71, "LDA": 66.05, "PBE0": 68.55, "ωB97M-V": 69.29, "Hartree–Fock": 72.55, "MP2": 69.63, "CCSD(T)": 69.96, "ZBL": 57.05, "Kr–C": 49.15, "Molière": 64.47}, {"distance_Å": 1.4, "r²SCAN": 50.39, "LDA": 47.96, "PBE0": 50.09, "ωB97M-V": 50.71, "Hartree–Fock": 53.66, "MP2": 51.05, "CCSD(T)": 51.3, "ZBL": 40.11, "Kr–C": 33.25, "Molière": 42.73}, {"distance_Å": 1.5, "r²SCAN": 37.15, "LDA": 35.14, "PBE0": 36.99, "ωB97M-V": 37.73, "Hartree–Fock": 40.39, "MP2": 37.86, "CCSD(T)": 38.22, "ZBL": 28.61, "Kr–C": 22.64, "Molière": 28.47}, {"distance_Å": 1.6, "r²SCAN": 27.32, "LDA": 25.58, "PBE0": 27.16, "ωB97M-V": 27.77, "Hartree–Fock": 30.06, "MP2": 27.92, "CCSD(T)": 28.22, "ZBL": 20.68, "Kr–C": 15.5, "Molière": 19.05}, {"distance_Å": 1.8, "r²SCAN": 14.82, "LDA": 13.52, "PBE0": 14.68, "ωB97M-V": 15.08, "Hartree–Fock": 16.68, "MP2": 15.22, "CCSD(T)": 15.41, "ZBL": 11.19, "Kr–C": 7.36, "Molière": 8.627}, {"distance_Å": 2.0, "r²SCAN": 7.964, "LDA": 7.019, "PBE0": 7.861, "ωB97M-V": 8.102, "Hartree–Fock": 9.186, "MP2": 8.197, "CCSD(T)": 8.324, "ZBL": 6.297, "Kr–C": 3.543, "Molière": 3.956}, {"distance_Å": 2.2, "r²SCAN": 4.212, "LDA": 3.539, "PBE0": 4.154, "ωB97M-V": 4.286, "Hartree–Fock": 5.011, "MP2": 4.338, "CCSD(T)": 4.42, "ZBL": 3.656, "Kr–C": 1.723, "Molière": 1.832}, {"distance_Å": 2.4, "r²SCAN": 2.195, "LDA": 1.72, "PBE0": 2.171, "ωB97M-V": 2.232, "Hartree–Fock": 2.722, "MP2": 2.259, "CCSD(T)": 2.311, "ZBL": 2.175, "Kr–C": 0.845, "Molière": 0.856}, {"distance_Å": 2.6, "r²SCAN": 1.13, "LDA": 0.797, "PBE0": 1.13, "ωB97M-V": 1.149, "Hartree–Fock": 1.488, "MP2": 1.165, "CCSD(T)": 1.197, "ZBL": 1.318, "Kr–C": 0.418, "Molière": 0.402}, {"distance_Å": 2.8, "r²SCAN": 0.58, "LDA": 0.342, "PBE0": 0.592, "ωB97M-V": 0.588, "Hartree–Fock": 0.831, "MP2": 0.602, "CCSD(T)": 0.621, "ZBL": 0.811, "Kr–C": 0.208, "Molière": 0.19}, {"distance_Å": 3.0, "r²SCAN": 0.299, "LDA": 0.126, "PBE0": 0.317, "ωB97M-V": 0.305, "Hartree–Fock": 0.484, "MP2": 0.318, "CCSD(T)": 0.327, "ZBL": 0.504, "Kr–C": 0.104, "Molière": 0.091}, {"distance_Å": 3.25, "r²SCAN": 0.136, "LDA": 0.012, "PBE0": 0.153, "ωB97M-V": 0.141, "Hartree–Fock": 0.269, "MP2": 0.153, "CCSD(T)": 0.155, "ZBL": 0.281, "Kr–C": 0.044, "Molière": 0.036}, {"distance_Å": 3.5, "r²SCAN": 0.067, "LDA": -0.028, "PBE0": 0.079, "ωB97M-V": 0.072, "Hartree–Fock": 0.168, "MP2": 0.081, "CCSD(T)": 0.08, "ZBL": 0.159, "Kr–C": 0.019, "Molière": 0.014}, {"distance_Å": 3.75, "r²SCAN": 0.035, "LDA": -0.041, "PBE0": 0.043, "ωB97M-V": 0.042, "Hartree–Fock": 0.116, "MP2": 0.047, "CCSD(T)": 0.044, "ZBL": 0.09, "Kr–C": 0.008, "Molière": 0.006}], "closest_approach": {"about": "The turning point of a head-on collision with that energy in the centre-of-mass frame, by interpolating each method's energies.", "values": [{"energy_eV": 1, "distance_Å": {"r²SCAN": 2.637, "LDA": 2.542, "PBE0": 2.638, "ωB97M-V": 2.641, "Hartree–Fock": 2.735, "MP2": 2.646, "CCSD(T)": 2.655, "ZBL": 2.713, "Kr–C": 2.353, "Molière": 2.359}, "formulas'_errors_in_%_of_r²SCAN's_distance": {"ZBL": 2.9, "Kr–C": -10.8, "Molière": -10.5}, "of_the_methods_but_Hartree–Fock": {"spread_in_%_of_r²SCAN's_distance": 4.3, "against_ZBL": "all stop the atoms closer together"}}, {"energy_eV": 3, "distance_Å": {"r²SCAN": 2.305, "LDA": 2.247, "PBE0": 2.301, "ωB97M-V": 2.31, "Hartree–Fock": 2.368, "MP2": 2.313, "CCSD(T)": 2.32, "ZBL": 2.275, "Kr–C": 2.046, "Molière": 2.072}, "formulas'_errors_in_%_of_r²SCAN's_distance": {"ZBL": -1.3, "Kr–C": -11.2, "Molière": -10.1}, "of_the_methods_but_Hartree–Fock": {"spread_in_%_of_r²SCAN's_distance": 3.2, "against_ZBL": "they disagree on the sign"}}, {"energy_eV": 10, "distance_Å": {"r²SCAN": 1.927, "LDA": 1.893, "PBE0": 1.923, "ωB97M-V": 1.933, "Hartree–Fock": 1.972, "MP2": 1.936, "CCSD(T)": 1.941, "ZBL": 1.838, "Kr–C": 1.717, "Molière": 1.762}, "formulas'_errors_in_%_of_r²SCAN's_distance": {"ZBL": -4.6, "Kr–C": -10.9, "Molière": -8.5}, "of_the_methods_but_Hartree–Fock": {"spread_in_%_of_r²SCAN's_distance": 2.5, "against_ZBL": "all stop the atoms farther apart"}}, {"energy_eV": 30, "distance_Å": {"r²SCAN": 1.57, "LDA": 1.55, "PBE0": 1.568, "ωB97M-V": 1.575, "Hartree–Fock": 1.601, "MP2": 1.577, "CCSD(T)": 1.58, "ZBL": 1.486, "Kr–C": 1.427, "Molière": 1.487}, "formulas'_errors_in_%_of_r²SCAN's_distance": {"ZBL": -5.3, "Kr–C": -9.1, "Molière": -5.3}, "of_the_methods_but_Hartree–Fock": {"spread_in_%_of_r²SCAN's_distance": 1.9, "against_ZBL": "all stop the atoms farther apart"}}, {"energy_eV": 100, "distance_Å": {"r²SCAN": 1.183, "LDA": 1.175, "PBE0": 1.183, "ωB97M-V": 1.186, "Hartree–Fock": 1.196, "MP2": 1.188, "CCSD(T)": 1.189, "ZBL": 1.149, "Kr–C": 1.124, "Molière": 1.195}, "formulas'_errors_in_%_of_r²SCAN's_distance": {"ZBL": -2.9, "Kr–C": -5.0, "Molière": 1.0}, "of_the_methods_but_Hartree–Fock": {"spread_in_%_of_r²SCAN's_distance": 1.2, "against_ZBL": "all stop the atoms farther apart"}}, {"energy_eV": 300, "distance_Å": {"r²SCAN": 0.884, "LDA": 0.881, "PBE0": 0.884, "ωB97M-V": 0.885, "Hartree–Fock": 0.889, "MP2": 0.886, "CCSD(T)": 0.886, "ZBL": 0.883, "Kr–C": 0.869, "Molière": 0.94}, "formulas'_errors_in_%_of_r²SCAN's_distance": {"ZBL": -0.1, "Kr–C": -1.7, "Molière": 6.4}, "of_the_methods_but_Hartree–Fock": {"spread_in_%_of_r²SCAN's_distance": 0.6, "against_ZBL": "they disagree on the sign"}}, {"energy_eV": 1000, "distance_Å": {"r²SCAN": 0.627, "LDA": 0.626, "PBE0": 0.627, "ωB97M-V": 0.627, "Hartree–Fock": 0.628, "MP2": 0.627, "CCSD(T)": 0.627, "ZBL": 0.632, "Kr–C": 0.625, "Molière": 0.68}, "formulas'_errors_in_%_of_r²SCAN's_distance": {"ZBL": 0.8, "Kr–C": -0.4, "Molière": 8.4}, "of_the_methods_but_Hartree–Fock": {"spread_in_%_of_r²SCAN's_distance": 0.3, "against_ZBL": "all stop the atoms closer together"}}, {"energy_eV": 3000, "distance_Å": {"r²SCAN": 0.4428, "LDA": 0.4421, "PBE0": 0.4427, "ωB97M-V": 0.4429, "Hartree–Fock": 0.4433, "MP2": 0.443, "CCSD(T)": 0.4431, "ZBL": 0.4434, "Kr–C": 0.4396, "Molière": 0.4681}, "formulas'_errors_in_%_of_r²SCAN's_distance": {"ZBL": 0.1, "Kr–C": -0.7, "Molière": 5.7}, "of_the_methods_but_Hartree–Fock": {"spread_in_%_of_r²SCAN's_distance": 0.2, "against_ZBL": "all stop the atoms closer together"}}]}, "momentum_transfer_cross_section": {"about": "The classical scattering integral of 1 − cos θ over the impact area, at that energy in the centre-of-mass frame, by our own quadrature. A calculated curve counts only where it's positive, so the pair's attraction is left out. The nuclear stopping is the energy that the moving atom loses to one at rest, integrated over the impact area, and so is that area times half its loss in a head-on collision. It's for the elements' mean masses, and leaves out electronic stopping.", "values": [{"energy_eV": 100, "area_Å²": {"r²SCAN": 5.29, "LDA": 5.2, "PBE0": 5.29, "ωB97M-V": 5.32, "Hartree–Fock": 5.45, "MP2": 5.33, "CCSD(T)": 5.35, "ZBL": 4.84, "Kr–C": 4.6, "Molière": 5.12}, "formulas'_errors_in_%_of_r²SCAN's_area": {"ZBL": -8.5, "Kr–C": -13.2, "Molière": -3.2}, "nuclear_stopping": {"Kr on Rb": {"energy_in_the_laboratory_eV": 198, "eV_Å²": {"r²SCAN": 524.0, "ZBL": 480.0}}, "Rb on Kr": {"energy_in_the_laboratory_eV": 202, "eV_Å²": {"r²SCAN": 535.0, "ZBL": 489.0}}}}, {"energy_eV": 300, "area_Å²": {"r²SCAN": 3.02, "LDA": 2.99, "PBE0": 3.02, "ωB97M-V": 3.03, "Hartree–Fock": 3.07, "MP2": 3.04, "CCSD(T)": 3.05, "ZBL": 2.93, "Kr–C": 2.83, "Molière": 3.28}, "formulas'_errors_in_%_of_r²SCAN's_area": {"ZBL": -3.0, "Kr–C": -6.2, "Molière": 8.5}, "nuclear_stopping": {"Kr on Rb": {"energy_in_the_laboratory_eV": 594, "eV_Å²": {"r²SCAN": 897.0, "ZBL": 870.0}}, "Rb on Kr": {"energy_in_the_laboratory_eV": 606, "eV_Å²": {"r²SCAN": 915.0, "ZBL": 888.0}}}}, {"energy_eV": 1000, "area_Å²": {"r²SCAN": 1.53, "LDA": 1.52, "PBE0": 1.53, "ωB97M-V": 1.53, "Hartree–Fock": 1.54, "MP2": 1.53, "CCSD(T)": 1.53, "ZBL": 1.56, "Kr–C": 1.52, "Molière": 1.81}, "formulas'_errors_in_%_of_r²SCAN's_area": {"ZBL": 2.1, "Kr–C": -0.4, "Molière": 18.1}, "nuclear_stopping": {"Kr on Rb": {"energy_in_the_laboratory_eV": 1980, "eV_Å²": {"r²SCAN": 1510.0, "ZBL": 1550.0}}, "Rb on Kr": {"energy_in_the_laboratory_eV": 2020, "eV_Å²": {"r²SCAN": 1540.0, "ZBL": 1580.0}}}}, {"energy_eV": 3000, "area_Å²": {"r²SCAN": 0.802, "LDA": 0.799, "PBE0": 0.801, "ωB97M-V": 0.802, "Hartree–Fock": 0.804, "MP2": 0.803, "CCSD(T)": 0.803, "ZBL": 0.803, "Kr–C": 0.787, "Molière": 0.918}, "formulas'_errors_in_%_of_r²SCAN's_area": {"ZBL": 0.1, "Kr–C": -1.8, "Molière": 14.5}, "nuclear_stopping": {"Kr on Rb": {"energy_in_the_laboratory_eV": 5941, "eV_Å²": {"r²SCAN": 2380.0, "ZBL": 2380.0}}, "Rb on Kr": {"energy_in_the_laboratory_eV": 6060, "eV_Å²": {"r²SCAN": 2430.0, "ZBL": 2430.0}}}}]}, "electronic_states": {"about": "In r²SCAN. The screening is the energy as a share of the bare nuclei's repulsion. The spin is the excess of electrons with one spin over those with the other, or 2S. Where S² is well over S(S + 1), the determinant mixes several spin states, and its spin needn't be the true ground state's. Other methods' spins are given where their lowest configuration's differs. A dipole is positive if the second atom's end is. The next configuration's energy is over the lowest's, and is given only where one that was run lies within 1 eV. It has to differ in its numbers of σ, π, δ or φ electrons, or of doubly filled orbitals.", "values": [{"distance_Å": 0.3, "screening": 0.133, "electrons": "29 σ, 32 π, 12 δ", "spin": 1, "S²": 0.76, "highest_filled_level_eV": -3.36, "dipole_D": -0.42, "starts_tried": 6}, {"distance_Å": 0.35, "screening": 0.105, "electrons": "28 σ, 33 π, 12 δ", "spin": 1, "S²": 0.78, "highest_filled_level_eV": -3.68, "dipole_D": -0.63, "spin_in_other_methods": {"Hartree–Fock": 3}, "next_configuration_eV": 0.97, "starts_tried": 18}, {"distance_Å": 0.4, "screening": 0.0831, "electrons": "28 σ, 33 π, 12 δ", "spin": 1, "S²": 0.75, "highest_filled_level_eV": -3.28, "dipole_D": 0.23, "starts_tried": 9}, {"distance_Å": 0.45, "screening": 0.0673, "electrons": "28 σ, 33 π, 12 δ", "spin": 1, "S²": 0.75, "highest_filled_level_eV": -2.93, "dipole_D": 0.18, "next_configuration_eV": 0.8, "starts_tried": 7}, {"distance_Å": 0.5, "screening": 0.0559, "electrons": "29 σ, 32 π, 12 δ", "spin": 1, "S²": 0.75, "highest_filled_level_eV": -2.41, "dipole_D": -1.96, "next_configuration_eV": 0.45, "starts_tried": 7}, {"distance_Å": 0.6, "screening": 0.0364, "electrons": "30 σ, 32 π, 11 δ", "spin": 1, "S²": 0.75, "highest_filled_level_eV": -4.07, "dipole_D": 0.43, "starts_tried": 16}, {"distance_Å": 0.7, "screening": 0.0246, "electrons": "30 σ, 32 π, 11 δ", "spin": 1, "S²": 0.75, "highest_filled_level_eV": -3.29, "dipole_D": 0.44, "starts_tried": 15}, {"distance_Å": 0.8, "screening": 0.0177, "electrons": "30 σ, 32 π, 11 δ", "spin": 1, "S²": 0.75, "highest_filled_level_eV": -2.71, "dipole_D": 0.43, "starts_tried": 14}, {"distance_Å": 0.9, "screening": 0.0132, "electrons": "30 σ, 32 π, 11 δ", "spin": 1, "S²": 0.75, "highest_filled_level_eV": -2.18, "dipole_D": 0.37, "spin_in_other_methods": {"Hartree–Fock": 3}, "next_configuration_eV": 0.33, "starts_tried": 16}, {"distance_Å": 1.0, "screening": 0.01, "electrons": "31 σ, 32 π, 10 δ", "spin": 3, "S²": 3.75, "highest_filled_level_eV": -2.99, "dipole_D": -0.1, "next_configuration_eV": 0.56, "starts_tried": 17}, {"distance_Å": 1.1, "screening": 0.00765, "electrons": "31 σ, 32 π, 10 δ", "spin": 3, "S²": 3.75, "highest_filled_level_eV": -3.07, "dipole_D": -0.02, "starts_tried": 19}, {"distance_Å": 1.2, "screening": 0.00591, "electrons": "31 σ, 32 π, 10 δ", "spin": 3, "S²": 3.75, "highest_filled_level_eV": -2.42, "dipole_D": -0.02, "spin_in_other_methods": {"ωB97M-V": 1, "CCSD(T)": 1}, "next_configuration_eV": 0.45, "starts_tried": 21}, {"distance_Å": 1.3, "screening": 0.00466, "electrons": "32 σ, 32 π, 9 δ", "spin": 3, "S²": 3.75, "highest_filled_level_eV": -2.58, "dipole_D": -0.74, "spin_in_other_methods": {"LDA": 1, "PBE0": 1, "ωB97M-V": 1, "MP2": 1, "CCSD(T)": 1}, "next_configuration_eV": 0.16, "starts_tried": 19}, {"distance_Å": 1.4, "screening": 0.00368, "electrons": "33 σ, 32 π, 8 δ", "spin": 1, "S²": 0.76, "highest_filled_level_eV": -3.13, "dipole_D": -0.23, "next_configuration_eV": 0.36, "starts_tried": 15}, {"distance_Å": 1.5, "screening": 0.00291, "electrons": "33 σ, 32 π, 8 δ", "spin": 1, "S²": 0.75, "highest_filled_level_eV": -3.05, "dipole_D": 0.1, "starts_tried": 14}, {"distance_Å": 1.6, "screening": 0.00228, "electrons": "33 σ, 32 π, 8 δ", "spin": 1, "S²": 0.75, "highest_filled_level_eV": -2.78, "dipole_D": 0.42, "starts_tried": 12}, {"distance_Å": 1.8, "screening": 0.00139, "electrons": "33 σ, 32 π, 8 δ", "spin": 1, "S²": 0.75, "highest_filled_level_eV": -2.46, "dipole_D": 0.52, "starts_tried": 8}, {"distance_Å": 2.0, "screening": 0.00083, "electrons": "33 σ, 32 π, 8 δ", "spin": 1, "S²": 0.75, "highest_filled_level_eV": -2.35, "dipole_D": 0.1, "starts_tried": 8}, {"distance_Å": 2.2, "screening": 0.000483, "electrons": "33 σ, 32 π, 8 δ", "spin": 1, "S²": 0.75, "highest_filled_level_eV": -2.31, "dipole_D": -0.57, "starts_tried": 8}, {"distance_Å": 2.4, "screening": 0.000275, "electrons": "33 σ, 32 π, 8 δ", "spin": 1, "S²": 0.75, "highest_filled_level_eV": -2.29, "dipole_D": -1.17, "starts_tried": 8}, {"distance_Å": 2.6, "screening": 0.000153, "electrons": "33 σ, 32 π, 8 δ", "spin": 1, "S²": 0.75, "highest_filled_level_eV": -2.29, "dipole_D": -1.64, "starts_tried": 8}, {"distance_Å": 2.8, "screening": 8.46e-05, "electrons": "33 σ, 32 π, 8 δ", "spin": 1, "S²": 0.75, "highest_filled_level_eV": -2.29, "dipole_D": -1.88, "starts_tried": 8}, {"distance_Å": 3.0, "screening": 4.68e-05, "electrons": "33 σ, 32 π, 8 δ", "spin": 1, "S²": 0.75, "highest_filled_level_eV": -2.31, "dipole_D": -1.95, "starts_tried": 8}, {"distance_Å": 3.25, "screening": 2.31e-05, "electrons": "33 σ, 32 π, 8 δ", "spin": 1, "S²": 0.75, "highest_filled_level_eV": -2.33, "dipole_D": -1.86, "starts_tried": 8}, {"distance_Å": 3.5, "screening": 1.22e-05, "electrons": "33 σ, 32 π, 8 δ", "spin": 1, "S²": 0.75, "highest_filled_level_eV": -2.36, "dipole_D": -1.66, "starts_tried": 8}, {"distance_Å": 3.75, "screening": 6.94e-06, "electrons": "33 σ, 32 π, 8 δ", "spin": 1, "S²": 0.75, "highest_filled_level_eV": -2.39, "dipole_D": -1.4, "starts_tried": 8}]}, "convergence_with_the_basis": [{"distance_Å": 0.45, "r²SCAN_eV": {"double_zeta": 2892.2, "triple_zeta": 2868.7, "quadruple_zeta": 2867.0}, "triple_over_quadruple_in_%": 0.1}, {"distance_Å": 0.9, "r²SCAN_eV": {"double_zeta": 283.1, "triple_zeta": 281.5, "quadruple_zeta": 280.7}, "triple_over_quadruple_in_%": 0.3}, {"distance_Å": 1.6, "r²SCAN_eV": {"double_zeta": 27.42, "triple_zeta": 27.32, "quadruple_zeta": 27.25}, "triple_over_quadruple_in_%": 0.3}, {"distance_Å": 2.4, "r²SCAN_eV": {"double_zeta": 2.195, "triple_zeta": 2.195, "quadruple_zeta": 2.184}, "triple_over_quadruple_in_%": 0.5}], "against_VASP": {"about": "How close VASP's PAW files can come. These are other runs than those above: r²SCAN without spin and with Fermi smearing of 0.3 eV, for the pair and its atoms, so that both codes treat spin and occupations alike. The values are free energies. VASP had its PBE-made files, a cubic box of 11 Å and the stated cutoff. Its error is against PySCF with all electrons, and includes those of its frozen cores, its overlapping spheres, its cutoff and its box, and that of PySCF's basis. The box's reached 3.5% in tests with Cs, at 3 eV. VASP's error is given as a percentage only where the all-electron repulsion is over 3 eV. A null is a run that didn't converge or finish, as VASP's may not where its spheres overlap far.", "values": [{"distance_Å": 1.0, "all_electrons_eV": 192.6, "VASP_eV": {"Kr and Rb_pv at 400 eV": 141.3, "Kr and Rb_sv at 400 eV": 174.0, "Kr_GW and Rb_sv_GW at 900 eV": 192.2}, "error_in_%": {"Kr and Rb_pv at 400 eV": -26.6, "Kr and Rb_sv at 400 eV": -9.7, "Kr_GW and Rb_sv_GW at 900 eV": -0.2}}, {"distance_Å": 1.1, "all_electrons_eV": 134.1, "VASP_eV": {"Kr and Rb_pv at 400 eV": 105.7, "Kr and Rb_sv at 400 eV": 126.2, "Kr_GW and Rb_sv_GW at 900 eV": 135.9}, "error_in_%": {"Kr and Rb_pv at 400 eV": -21.2, "Kr and Rb_sv at 400 eV": -5.8, "Kr_GW and Rb_sv_GW at 900 eV": 1.3}}, {"distance_Å": 1.2, "all_electrons_eV": 94.79, "VASP_eV": {"Kr and Rb_pv at 400 eV": 80.65, "Kr and Rb_sv at 400 eV": 92.68, "Kr_GW and Rb_sv_GW at 900 eV": 96.74}, "error_in_%": {"Kr and Rb_pv at 400 eV": -14.9, "Kr and Rb_sv at 400 eV": -2.2, "Kr_GW and Rb_sv_GW at 900 eV": 2.1}}, {"distance_Å": 1.3, "all_electrons_eV": 68.57, "VASP_eV": {"Kr and Rb_pv at 400 eV": 62.89, "Kr and Rb_sv at 400 eV": 69.1, "Kr_GW and Rb_sv_GW at 900 eV": 70.14}, "error_in_%": {"Kr and Rb_pv at 400 eV": -8.3, "Kr and Rb_sv at 400 eV": 0.8, "Kr_GW and Rb_sv_GW at 900 eV": 2.3}}, {"distance_Å": 1.4, "all_electrons_eV": 50.35, "VASP_eV": {"Kr and Rb_pv at 400 eV": 49.54, "Kr and Rb_sv at 400 eV": 51.84, "Kr_GW and Rb_sv_GW at 900 eV": 51.53}, "error_in_%": {"Kr and Rb_pv at 400 eV": -1.6, "Kr and Rb_sv at 400 eV": 2.9, "Kr_GW and Rb_sv_GW at 900 eV": 2.3}}, {"distance_Å": 1.5, "all_electrons_eV": 37.14, "VASP_eV": {"Kr and Rb_pv at 400 eV": 38.74, "Kr and Rb_sv at 400 eV": 38.69, "Kr_GW and Rb_sv_GW at 900 eV": 37.86}, "error_in_%": {"Kr and Rb_pv at 400 eV": 4.3, "Kr and Rb_sv at 400 eV": 4.2, "Kr_GW and Rb_sv_GW at 900 eV": 1.9}}, {"distance_Å": 1.6, "all_electrons_eV": 27.36, "VASP_eV": {"Kr and Rb_pv at 400 eV": 29.72, "Kr and Rb_sv at 400 eV": 28.58, "Kr_GW and Rb_sv_GW at 900 eV": 27.68}, "error_in_%": {"Kr and Rb_pv at 400 eV": 8.6, "Kr and Rb_sv at 400 eV": 4.5, "Kr_GW and Rb_sv_GW at 900 eV": 1.2}}, {"distance_Å": 1.8, "all_electrons_eV": 14.83, "VASP_eV": {"Kr and Rb_pv at 400 eV": 16.81, "Kr and Rb_sv at 400 eV": 15.38, "Kr_GW and Rb_sv_GW at 900 eV": 14.85}, "error_in_%": {"Kr and Rb_pv at 400 eV": 13.4, "Kr and Rb_sv at 400 eV": 3.7, "Kr_GW and Rb_sv_GW at 900 eV": 0.1}}, {"distance_Å": 2.0, "all_electrons_eV": 7.95, "VASP_eV": {"Kr and Rb_pv at 400 eV": 9.083, "Kr and Rb_sv at 400 eV": 8.158, "Kr_GW and Rb_sv_GW at 900 eV": 7.94}, "error_in_%": {"Kr and Rb_pv at 400 eV": 14.2, "Kr and Rb_sv at 400 eV": 2.6, "Kr_GW and Rb_sv_GW at 900 eV": -0.1}}, {"distance_Å": 2.2, "all_electrons_eV": 4.185, "VASP_eV": {"Kr and Rb_pv at 400 eV": 4.734, "Kr and Rb_sv at 400 eV": 4.247, "Kr_GW and Rb_sv_GW at 900 eV": 4.166}, "error_in_%": {"Kr and Rb_pv at 400 eV": 13.1, "Kr and Rb_sv at 400 eV": 1.5, "Kr_GW and Rb_sv_GW at 900 eV": -0.5}}]}, "run_times": ["a free atom's levels in PySCF, in r²SCAN and then Hartree–Fock, to choose its frozen core, 2 runs (1 atoms): 3 to 5 s each on 16 vCPUs (AMD EPYC, Intel Xeon).", "all-electron runs of a free atom in PySCF: a search of its configurations in r²SCAN, and then LDA, PBE0, ωB97M-V, Hartree–Fock, MP2 and CCSD(T), 2 runs (1 atoms): 30 to 44 s each on 16 vCPUs (AMD EPYC, Intel Xeon).", "all-electron runs of the pair at each distance in PySCF: a search of its configurations in r²SCAN, and then LDA, PBE0, ωB97M-V, Hartree–Fock, MP2 and CCSD(T) (2 atoms): 4,156 s on 32 vCPUs (AMD EPYC).", "a search of the pair's configurations, in all-electron Hartree–Fock in PySCF (2 atoms): 1,162 s on 16 vCPUs (AMD EPYC).", "all-electron r²SCAN single points without spin in PySCF, of the pair and its atoms (2 atoms): 166 s on 16 vCPUs (Intel Xeon)."]}